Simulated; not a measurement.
{"formula": "SrF2", "space_group": "P-62m", "property": "spin–orbit splittings at the band edges", "method": {"name": "r²SCAN with spin–orbit coupling", "program": "dft", "known_error": "In our tests on 11 semiconductors with no atom heavier than tellurium, r²SCAN's split-off energies were typically 5% under the measured ones (in Carrier and Wei, arXiv:cond-mat/0403409), while its gaps are usually too narrow, and its spin splittings have had only one test against measurement (Sakano et al., arXiv:1205.3005)."}, "notes": ["The bands, and so the gap, were made self-consistent with spin–orbit coupling, with no atom moved.", "The remaining notes are on the crystal's structure and ground state.", "The gap of a halide in r²SCAN is typically 25 to 35% too narrow, by our tests."], "values": {"r²SCAN_gap_without_the_coupling_eV": 7.7, "r²SCAN_gap_with_the_coupling_eV": 7.67, "valence_top_at": "Γ", "conduction_bottom_at": "Γ", "valence_split_off_energy_eV": 0.087, "valence_spin_splitting_meV": 0, "valence_spin_splitting_coefficient_α_eV_Å": "under 0.05", "conduction_spin_splitting_meV": 0, "conduction_spin_splitting_coefficient_α_eV_Å": "under 0.05"}, "structure": {"cell": {"a": 6.384, "c": 3.709}, "sites": [["Sr", "1a", 0, 0, 0], ["Sr", "2d", "1/3", "2/3", 0.5], ["F", "3f", 0.4131, 0, 0], ["F", "3g", 0.7432, 0, 0.5]], "relaxed_in": "r²SCAN", "starting_structure": "a calculated one from the Open Quantum Materials Database"}, "ground_state": {"method": "r²SCAN", "program": "dft", "energy_above_hull_meV_per_atom": 33, "magnetic_order": "none"}, "notes_on_the_results": {"notes": ["Without the coupling, the valence edge at Γ has three levels within 19 meV. With it, the second pair of levels there lies 11 meV lower than the first, and the third 94 meV lower. That fits one threefold level which the crystal field has split, with a split-off energy of 87 meV, though the levels' orbitals weren't examined.", "Without the coupling, the conduction edge isn't a threefold level that lies clear of the other bands, so it gets no split-off energy.", "Spins at the valence edge: the band's two branches lie within 1 meV of each other. Near Γ they have no splitting that is linear in k, or one with a coefficient under 0.05 eV Å.", "Spins at the conduction edge: the band's two branches lie within 1 meV of each other. Near Γ they have no splitting that is linear in k, or one with a coefficient under 0.05 eV Å.", "The remaining notes are on the crystal's structure and ground state.", "The crystal lies 33 meV per atom above another structure of this formula, a measured one (COD 9009043) in space group Fm-3m."]}, "run_times": {"this_property": ["r²SCAN+SOC single point with band energies (9 atoms, 96 k-points, with a search for the band edges over many further k-points): 11 s on 16 vCPUs (AMD EPYC)."]}}